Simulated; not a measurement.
{"formula": "SnMo5O8", "space_group": "P2_1/c", "property": "refractive index and optical absorption", "method": {"name": "r²SCAN+U by independent particles, moved to HSE06's gap, without excitons, local fields, phonons or spin–orbit coupling", "program": "our DFT code", "known_error": "We have no test on magnets, and in our tests on 54 other crystals with direct gaps over 1.2 eV, it missed the refractive index measured below the gap by 3% on average."}, "notes": ["In a magnet one shift for all transitions is crude, and those within an ion's own shell, which colour many such crystals, are missing.", "Spin–orbit coupling, which is left out, may change the gap and this spectrum.", "The onsets share the error of HSE06's gap. In our one test on a magnet of a 4d or 5d metal HSE06's gap was about 2 eV wider than the measured one, and in 44 magnetic insulators of 3d metals it missed by 0.7 eV on average.", "Coordinates of k are in the reciprocal axes of the conventional cell.", "The remaining notes are on the crystal's structure and ground state.", "In r²SCAN+U, our DFT code puts Mo₂O₃, of which our lists have no measured sample, 0.2 eV per Mo below a mixture of Mo and MoO₂, with the metal at its fitted energy. VASP, whose U acts on other orbitals, puts it 0.1 eV above. So the energy of a reaction in which trivalent Mo changes its valence is unsure by a few tenths of an eV per Mo, which can bear on the energy above the hull.", "The gap in r²SCAN+U may be too narrow, but a U on Mo or W can also open a gap in a crystal that is really a metal.", "r²SCAN+U can choose the wrong magnetic order, or give one to a crystal that really has none."], "caution": "Some of these results are doubtful; see the notes after them.", "structure": {"cell": {"a": 8.017, "b": 9.545, "c": 10.185, "beta": 109.49}, "sites": [["Sn", "4e", 0.1997, 0.0449, 0.4748], ["Mo", "4e", 0.1213, 0.6266, 0.4791], ["Mo", "4e", 0.0973, 0.1226, 0.8074], ["Mo", "4e", 0.2984, 0.6403, 0.2816], ["Mo", "4e", 0.3056, 0.1212, 0.122], ["Mo", "4e", 0.511, 0.6265, 0.588], ["O", "4e", 0.096, 0.5086, 0.1419], ["O", "4e", 0.1016, 0.7355, 0.818], ["O", "4e", 0.0913, 0.2365, 0.983], ["O", "4e", 0.0937, 0.0011, 0.1444], ["O", "4e", 0.2965, 0.2447, 0.7774], ["O", "4e", 0.3128, 0.754, 0.1175], ["O", "4e", 0.4889, -0.0068, 0.7517], ["O", "4e", 0.4923, 0.2532, 0.5807]], "relaxed_in": "r²SCAN+U (U = 2.7 eV on Mo)", "starting_structure": "a calculated one from the Open Quantum Materials Database"}, "values": {"refractive_index_at_long_wavelengths": 3.52, "electronic_permittivity": 12.4, "refractive_index_at_589_nm": 2.97, "refractive_index_at_589_nm_by_polarisation": {"at 7° from c": 2.81, "along b": 3.0, "nearly perpendicular to the bc plane": 3.09}, "birefringence_at_long_wavelengths": 0.154, "birefringence_at_589_nm": 0.285, "abbe_number": null, "onset_of_direct_absorption_at_1_per_μm_eV": 0.54, "onset_above_band_gap_eV": 0.03, "onset_of_direct_absorption_at_10_per_μm_eV": 0.9, "direct_absorption_at_589_nm_per_μm": 15, "efficiency_of_an_ideal_solar_cell_0.5_μm_thick_by_direct_absorption_percent": 15.4}, "ground_state": {"method": "r²SCAN+U", "program": "our DFT code", "energy_above_hull_meV_per_atom": 259, "magnetic_order": "antiferromagnetic", "kind_of_order_is_decided_in_this_method": false}, "notes_on_the_results": {"notes": ["Every transition is moved down by 0.31 eV, which makes the least direct gap 0.52 eV, as in HSE06. That is also its band gap.", "The transition across r²SCAN+U's least direct gap, at a point near k = (0.19, 0.13, −0.46), is weak: its Kane energy 2|p|²/m is 0.05 eV, as a mean over polarisations. That is summed over the 2 transitions within about 0.03 eV of the lowest. No transition at that point up to 3.0 eV higher has a mean Kane energy of 1 eV.", "The polarisations' onsets lie close together: their spread, from where one reaches 1 per μm to where all do, is 0.02 eV.", "Up to 8 eV, the mean ε₂, smoothed by 0.1 eV, has peaks of 7.3 at 0.9 eV, 4.8 at 2.3 eV and 7.1 at 5.1 eV.", "Light of 589 nm lies above the direct gap, so the index there is the real part of a complex one, which we haven't tested and which can change fast with the wavelength. The mean index doesn't rise from 656 nm to 486, where it is 2.80 and 2.71, so it has no Abbe number.", "Sunlight (AM1.5G) offers 66.3 mA/cm² above the band gap of 0.52 eV, of which a film 500 nm thick on a mirror, with no reflection at its front, absorbs 65.1. With only the radiative loss of a perfect absorber with that gap, a film's efficiency would be 15.4%.", "Where absorption is strong near so narrow a direct gap, a small error in that gap changes the index greatly, even at long wavelengths. So the index, the permittivity and any birefringence may be far off.", "HSE06 can hold up moments and open a false gap in a compound of a 4d or 5d metal that is really a metal, as many ruthenates and molybdates are.", "The remaining notes are on the crystal's structure and ground state.", "Started from a learned potential's guess instead, DFT relaxes the crystal into another form, with space group P2_1/c and 13.43 Å³ per atom, which is 26 meV per atom lower, and which the energy above the hull doesn't count.", "The magnetic order is undecided, since a last start reached a state below the one that is given, and no other orders were tried there.", "Relaxed from the opposed order's symmetrised structure and larger moments, the crystal reaches a state with opposed spins that lies 26 meV per Mo below the state that is given, with a gap of about 0.9 eV. That shifts atoms by up to 0.27 Å, and the gain includes any tilts or other moves that come with it. So it would distort, and the values are the undistorted crystal's.", "A U works against bonds between atoms of Mo or W, and favours moments in their place. In this crystal, atoms of Mo or W have moments, and their polyhedra share edges or faces. Not all such neighbours really bond. But if these do, their moments, their couplings and the gap may be false, and a form with shorter bonds may be more stable. An oxide may also seem much more stable than it is: of 36 with such moments, the U lowered the energy above the hull in 28, and by over 100 meV per atom in 11."]}, "run_times": {"this_property": ["Our DFT code, HSE06 single point with band energies, 2 runs (56 atoms, 6 k-points, bands at 9 k-points, spin-polarised): 3.1 to 4.3 min each on 32 vCPUs (Intel Xeon).", "Our DFT code, PBEsol+U single point, 2 runs (56 atoms, 4 k-points, spin-polarised): 26 to 28 s each on 4 vCPUs (Intel Xeon).", "Our DFT code, PBEsol+U search for the lowest filling of the orbitals (56 atoms, 4 k-points, spin-polarised, light settings): 2.8 min on 4 vCPUs (Intel Xeon 6975P-C).", "Our DFT code, r²SCAN+U single point with independent-particle optics (56 atoms, 48 k-points, 24-point k-mesh for the optics, 524 bands, k·p interpolation between the k-points, spin-polarised): 8.3 min on 16 vCPUs (Intel Xeon).", "Our DFT code, r²SCAN+U single point with independent-particle optics (56 atoms, 48 k-points, 1 k-point for the optics, 170 empty bands, spin-polarised): 14 min on 16 vCPUs (Intel Xeon).", "Together these used 10 vCPU-hours."]}}